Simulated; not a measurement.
{"material": "amorphous Si₈₀Al₂₀ oxide", "family": "silicate glasses and oxynitrides", "design": {"base": "Si", "second": "Al", "second_percent": 20, "third": null, "third_percent": 0, "fourth": null, "fourth_percent": 0, "nitrogen": 0}, "nominal_atomic_percent": {"Al": 6.9, "O": 65.52, "Si": 27.59}, "method": "One cell of this glass, which learned potentials quenched from the melt and DFT then relaxed. One cell's values scatter about the glass's. Springs kept the hot anions from pairing. So fast a quench leaves more disorder than a real glass has, and the composition may really crystallise or unmix. VASP then calculated the cells in r²SCAN+rVV10 at one k-point, without spin. A cell counts as relaxed if no force is over 0.15 eV/Å. A learned potential proposes how the ions follow a strain or a field, and directions in which it slides are pinned. That can leave one cell's modulus a fifth too high. The moduli are Voigt's averages, an upper bound. Neighbours are counted within 1.32 times the cation's usual distance to its three nearest anions, and their means are over the cations. The mean bond length averages each kind of bond's median. The formation energy is from the elements' crystals and molecules, whose runs had their own cutoff and k-meshes, with no correction. The electrons' responses are plain r²SCAN's. The spectrum is of independent electrons on a finer mesh, with the empty bands raised by HSE06's shift. Tauc's line is fitted where α is 30,000 to 200,000 per cm, and no gap is given where it ends well below the cells' lowest transitions. The index is at 633 nm, from ε∞ in a finite field, with that spectrum's dispersion.", "check_against_measurements": {"summary": "Against measurements on dense films and bulk glasses of oxides and oxynitrides, this method's mean error, and its root-mean-square error in a change, were: density 1% low and 5% (45 cases); Young's modulus 18% low and 21% (29 cases); index 1% high and 3% (34 cases); dielectric constant κ 3% low and 37% (76 cases); Tauc gap 13% low and 23% (31 cases, and 1 with no value). Over amorphous materials of all sorts, they were 1% high and 2% for 50 bond lengths, and 1% high and 13% for 53 coordination numbers. No formation energy or thermal conductivity was compared.", "properties": {"density": {"bar": "met", "least_change_taken_as_resolved": "12%"}, "Young's modulus": {"bar": "missed, with an error in a change of 21% (23% among films), against a bar of 11% and 64% for predicting no change", "least_change_taken_as_resolved": "26%"}, "refractive index": {"bar": "missed, with an error in a change of 4.1% among films, against a bar of 3.5% and 19% for predicting no change", "least_change_taken_as_resolved": "7%"}, "dielectric constant κ": {"bar": "missed, with an error in a change of 37% (45% among films), against a bar of 15% and 90% for predicting no change", "least_change_taken_as_resolved": "45%"}, "Tauc gap": {"bar": "missed, with an error in a change of 23%, against a bar of 9% and 39% for predicting no change", "least_change_taken_as_resolved": "26%"}, "mean bond length": {"bar": "missed, with an error in a change of 2.7% among films, against a bar of 2% and 22% for predicting no change", "least_change_taken_as_resolved": "4%"}, "mean coordination number": {"bar": "missed, with an error in a change of 13% (15% among films), against a bar of 10% and 69% for predicting no change", "least_change_taken_as_resolved": "17%"}}}, "atoms_in_the_cell": {"Al": 6, "O": 63, "Si": 27}, "density_g_per_cm3": 2.162, "youngs_modulus_gpa": 53.315, "mean_coordination": 4.121, "mean_bond_length_angstrom": 1.656, "formation_energy_ev_per_atom": -2.965, "static_dielectric_constant": 3.985, "refractive_index": 1.453, "tauc_gap_ev": 7.26, "bulk_modulus_gpa": 39.56, "shear_modulus_gpa": 20.902, "electronic_dielectric_constant": 2.089, "hse06_gap_between_levels_at_gamma_ev": 6.58, "failures": [], "structure_from_the_learned_potential": {"cubic_cell_side_angstrom": 11.396, "positions_angstrom": {"Al": [[1.919, 10.345, 1.03], [3.19, 2.163, 1.782], [8.62, 1.179, 2.074], [8.606, 10.122, 0.321], [5.152, 1.25, 0.161], [5.55, 1.681, 3.247]], "O": [[6.499, 3.646, 7.024], [5.032, 2.261, 1.671], [8.407, 11.174, 10.432], [0.071, 2.951, 7.994], [10.289, 3.389, 10.375], [2.252, 3.598, 1.629], [7.505, 7.394, 2.871], [1.577, 11.313, 11.007], [4.472, 2.218, 6.173], [8.666, 7.875, 5.167], [8.56, 3.914, 5.536], [4.93, 10.436, 7.411], [8.556, 2.153, 0.656], [9.934, 9.051, 0.456], [6.166, 10.234, 9.647], [9.171, 10.215, 6.545], [5.141, 7.571, 1.327], [7.118, 8.75, 7.104], [2.879, 8.899, 0.823], [4.962, 4.678, 5.116], [2.102, 1.726, 8.936], [4.904, 0.017, 3.464], [3.754, 11.272, 9.566], [6.979, 0.558, 2.557], [5.055, 8.822, 5.492], [7.409, 7.247, 0.331], [4.29, 6.986, 3.965], [8.883, 3.318, 8.145], [9.678, 6.083, 3.417], [7.58, 0.452, 8.061], [8.632, 1.346, 5.851], [6.521, 2.566, 4.564], [2.435, 4.185, 7.964], [2.638, 0.31, 2.211], [6.255, 1.388, 10.245], [8.923, 6.862, 9.798], [6.808, 10.905, 5.706], [2.911, 6.031, 6.07], [5.731, 9.188, 3.026], [4.376, 6.056, 8.299], [1.923, 2.336, 6.23], [9.429, 11.04, 1.769], [7.155, 9.589, 1.282], [3.415, 1.721, 11.311], [8.236, 4.737, 11.256], [8.148, 5.729, 7.468], [2.148, 6.848, 8.519], [3.222, 9.446, 3.649], [10.532, 5.329, 8.462], [9.939, 6.442, 0.843], [0.585, 5.562, 2.378], [2.895, 6.296, 1.671], [4.077, 8.689, 9.103], [2.777, 0.269, 4.992], [9.87, 8.737, 3.094], [10.074, 4.0, 1.602], [3.681, 2.289, 3.779], [9.663, 7.823, 7.551], [5.125, 11.051, 0.903], [3.652, 6.773, 10.764], [0.558, 9.997, 2.029], [2.679, 4.9, 3.81], [8.938, 2.216, 3.416]], "Si": [[3.607, 7.181, 9.243], [8.036, 4.177, 7.075], [8.942, 7.519, 3.622], [7.115, 0.184, 9.601], [5.974, 9.709, 6.436], [2.903, 5.686, 7.635], [6.0, 10.621, 2.174], [9.354, 6.445, 8.325], [8.285, 2.504, 4.802], [2.104, 5.049, 2.295], [10.421, 5.505, 2.081], [10.318, 3.737, 8.799], [5.554, 3.343, 5.774], [10.431, 9.647, 1.877], [3.288, 11.062, 3.582], [3.721, 5.674, 4.727], [6.682, 7.961, 1.59], [4.708, 10.144, 8.979], [3.597, 7.465, 0.822], [8.09, 0.038, 6.594], [2.599, 0.817, 10.183], [8.678, 8.652, 6.578], [9.263, 3.522, 0.264], [8.634, 6.324, 11.28], [3.142, 1.829, 5.291], [1.656, 2.778, 7.792], [4.553, 8.566, 4.007]]}}, "structure_relaxed_by_dft": {"cubic_cell_side_angstrom": 11.399, "positions_angstrom": {"Al": [[1.922, 10.354, 1.029], [3.196, 2.162, 1.782], [8.621, 1.184, 2.08], [8.616, 10.135, 0.324], [5.158, 1.268, 0.154], [5.547, 1.68, 3.251]], "O": [[6.496, 3.633, 7.038], [5.034, 2.259, 1.674], [8.411, 11.187, 10.44], [0.079, 2.962, 7.999], [10.286, 3.39, 10.376], [2.258, 3.597, 1.631], [7.499, 7.406, 2.884], [1.569, 11.316, 11.008], [4.474, 2.197, 6.181], [8.666, 7.884, 5.172], [8.548, 3.926, 5.541], [4.928, 10.439, 7.408], [8.552, 2.151, 0.658], [9.944, 9.063, 0.458], [6.172, 10.239, 9.644], [9.178, 10.224, 6.54], [5.138, 7.558, 1.321], [7.126, 8.763, 7.113], [2.884, 8.91, 0.822], [4.965, 4.662, 5.121], [2.114, 1.733, 8.936], [4.911, 0.007, 3.461], [3.756, 11.275, 9.569], [6.985, 0.563, 2.561], [5.081, 8.831, 5.474], [7.413, 7.259, 0.348], [4.32, 6.974, 3.965], [8.886, 3.316, 8.143], [9.666, 6.078, 3.423], [7.585, 0.456, 8.059], [8.637, 1.357, 5.854], [6.517, 2.558, 4.57], [2.446, 4.184, 7.952], [2.642, 0.304, 2.209], [6.257, 1.397, 10.237], [8.92, 6.868, 9.807], [6.813, 10.915, 5.701], [2.924, 6.037, 6.067], [5.729, 9.181, 2.996], [4.381, 6.06, 8.303], [1.923, 2.33, 6.228], [9.432, 11.045, 1.784], [7.161, 9.603, 1.277], [3.415, 1.713, 11.319], [8.232, 4.742, 11.267], [8.134, 5.731, 7.488], [2.147, 6.847, 8.515], [3.23, 9.434, 3.649], [10.527, 5.333, 8.466], [9.935, 6.442, 0.853], [0.579, 5.552, 2.397], [2.879, 6.308, 1.674], [4.077, 8.693, 9.105], [2.785, 0.255, 4.994], [9.871, 8.733, 3.091], [10.073, 4.0, 1.599], [3.691, 2.275, 3.781], [9.667, 7.824, 7.554], [5.133, 11.07, 0.889], [3.64, 6.776, 10.765], [0.562, 10.008, 2.035], [2.691, 4.899, 3.807], [8.935, 2.23, 3.415]], "Si": [[3.605, 7.185, 9.243], [8.028, 4.179, 7.084], [8.939, 7.521, 3.629], [7.119, 0.19, 9.599], [5.981, 9.718, 6.437], [2.911, 5.686, 7.632], [6.006, 10.632, 2.163], [9.348, 6.45, 8.334], [8.281, 2.513, 4.804], [2.102, 5.049, 2.297], [10.419, 5.502, 2.09], [10.32, 3.738, 8.798], [5.553, 3.328, 5.786], [10.436, 9.654, 1.884], [3.293, 11.052, 3.58], [3.734, 5.669, 4.727], [6.673, 7.977, 1.601], [4.709, 10.148, 8.979], [3.592, 7.468, 0.82], [8.095, 0.045, 6.592], [2.599, 0.815, 10.183], [8.685, 8.66, 6.582], [9.259, 3.522, 0.262], [8.629, 6.332, 11.289], [3.143, 1.817, 5.294], [1.661, 2.779, 7.789], [4.564, 8.557, 4.0]]}}, "run_times": ["melt and quench on the learned potential PET-MAD-S 1.6 (with VASP's single points, to correct its pressure), 5 runs (96 to 104 atoms): 5,149 to 7,166 s each on 4 vCPUs (AMD EPYC).", "r²SCAN+rVV10 relaxation in VASP, 6 runs (96 to 104 atoms): 225 to 411 s each on 16 vCPUs (AMD EPYC, Intel Xeon).", "r²SCAN response to a field in VASP, 4 runs (96 to 104 atoms): 1,083 to 2,216 s each on 16 vCPUs (AMD EPYC).", "r²SCAN response to a field in VASP (again, by damped steps, as the Born charges had missed their sum rule), 2 runs (96 to 104 atoms): 1,310 to 2,648 s each on 16 vCPUs (AMD EPYC).", "r²SCAN+rVV10 force constants in VASP, 4 runs (96 to 104 atoms): 459 to 755 s each on 16 vCPUs (AMD EPYC).", "r²SCAN+rVV10 elastic constants in VASP, 6 runs (96 to 104 atoms): 609 to 1,223 s each on 16 vCPUs (AMD EPYC, Intel Xeon).", "HSE06 levels in VASP, 4 runs (96 to 104 atoms): 126 to 217 s each on 16 vCPUs (AMD EPYC).", "r²SCAN optical spectrum in VASP, 4 runs (96 to 104 atoms): 370 to 792 s each on 16 vCPUs (AMD EPYC, Intel Xeon).", "melt and quench on the learned potential PET-MAD-S 1.6 (104 atoms): 3,720 s on 4 vCPUs (Intel Xeon)."]}